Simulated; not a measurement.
{"formula": "Ti5CrRh4", "space_group": "P4/mmm", "property": "relaxed structure and formation energy", "method": {"name": "r²SCAN", "program": "dft", "known_error": "On magnetic metals in our tests, it missed measured formation enthalpies by 0.08 eV per atom and volumes by 2% on average. Its competing phases and elements may have used any of our builds. Put on one zero, their energies agreed within 0.13 meV per atom in nine of ten, but about one magnetic run in fifty ended in another state."}, "notes": ["A learned potential took the relaxation's first steps, and DFT finished it. No distortion of lower symmetry was looked for, except any that an order of spins or orbitals brings, so the crystal may be unstable against one.", "The hull is built from a list of measured and predicted phases of these elements, in the same method. Most of those were relaxed by a learned potential and then loosely by DFT, which in a few left the potential's cell as it was.", "In our tests the cohesive energies of 22 transition metals missed by 0.4 eV per atom on average, and a compound carries its elements' errors in proportion.", "The states at the Fermi level are averaged over about 0.1 eV.", "A label such as Ti1 counts that element's sites, in the structure's order.", "The formation energy is relative to ω-Ti (lower in r²SCAN than its usual form), antiferromagnetic bcc Cr and fcc Rh.", "Our list of phases has no other structure of this formula, so none was compared.", "r²SCAN puts the magnetic metals Cr, Fe and Co too low in energy beside many of their compounds, so one that has been made can seem unstable, most of all where that element is among its competing phases. In our tests, the formation energies of CoSb, Co₂P, Zr₂Co, HfCo₂, FeGe, FeSi and Cr₃Si lay about 0.1 to 0.2 eV per atom above measured ones, but those of Pt's alloys with Cr or Fe (CrPt₃, FePt, FePt₃ and Fe₃Pt) lay about as far below.", "r²SCAN can give a metal moments that are too large, or that the real one lacks, and can choose the wrong order."], "caution": "Some of these results are doubtful; see the notes after them.", "values": {"formation_energy_eV_per_atom": -0.654, "energy_above_hull_meV_per_atom": 35, "cohesive_energy_eV_per_atom": 5.52, "band_gap_eV": 0.0, "states_at_fermi_level_per_eV_per_atom": 0.86, "unenhanced_sommerfeld_coefficient_mJ_per_K2_per_mol_of_atoms": 2.02, "density_g_per_cm3": 8.02, "volume_Å3_per_atom": 14.55, "magnetic_order": "antiferromagnetic", "kind_of_order_is_decided_in_this_method": false, "net_moment_μB_per_formula_unit": 0.0, "dimensions_of_bonding": 3, "is_polar": false, "nearest_neighbours_Å": {"Ti–Cr": 2.62, "Ti–Rh": 2.64}, "neighbours": {"Ti1": "8 Rh at 2.67 Å and 6 Ti (2 at 3.06 and 4 at 3.09 Å)", "Ti2": "8 Rh (4 at 2.64 and 4 at 2.67 Å) and 6 Ti (1 at 3.06, 4 at 3.09 and 1 at 3.10 Å)", "Ti3": "4 Cr at 2.62 Å, 4 Rh at 2.73 Å and 6 Ti (1 at 2.88, 4 at 3.09 and 1 at 3.10 Å)", "Cr": "8 Ti at 2.62 Å and 2 Rh at 3.07 Å", "Rh1": "8 Ti at 2.67 Å and 6 Rh (1 at 3.00, 1 at 3.05 and 4 at 3.09 Å)", "Rh2": "8 Ti (4 at 2.64 and 4 at 2.73 Å), 5 Rh (1 at 3.00 and 4 at 3.09 Å) and 1 Cr at 3.07 Å"}, "shortest_distances_of_other_pairs_Å": {"Cr–Cr": 3.09}, "lowest_mixture_of_other_formulas": [{"formula": "TiRh", "space_group": "Cmcm", "share_of_atoms": 0.6, "formation_energy_eV_per_atom": -0.814, "structure_is_by_analogy": true}, {"formula": "Ti2Rh", "space_group": "I4/mmm", "share_of_atoms": 0.3, "formation_energy_eV_per_atom": -0.667, "structure_is_from": "the Materials Project"}, {"formula": "Cr", "share_of_atoms": 0.1}], "energy_above_that_mixture_meV_per_atom": 35}, "structure": {"cell": {"a": 3.094, "c": 15.201}, "sites": [["Ti", "1a", 0, 0, 0], ["Ti", "2g", 0, 0, 0.201], ["Ti", "2g", 0, 0, 0.4053], ["Cr", "1d", 0.5, 0.5, 0.5], ["Rh", "2h", 0.5, 0.5, 0.1004], ["Rh", "2h", 0.5, 0.5, 0.2979]], "relaxed_in": "r²SCAN", "before_relaxation": {"source": "a calculated one from the Alexandria database", "space_group": "P4/mmm", "cell": {"a": 3.113, "c": 15.212}, "sites": [["Ti", "1a", 0, 0, 0], ["Ti", "2g", 0, 0, 0.202], ["Ti", "2g", 0, 0, 0.4068], ["Cr", "1d", 0.5, 0.5, 0.5], ["Rh", "2h", 0.5, 0.5, 0.1006], ["Rh", "2h", 0.5, 0.5, 0.2987]]}}, "notes_on_the_results": {"notes": ["The magnetic order is undecided, since the lowest states are too close to rank with confidence."]}, "run_times": {"relaxation_and_ground_state": ["The learned potential PET-OMat, first guess at the structure, which DFT may not use (10 atoms): 9 s on 4 vCPUs (Intel Xeon).", "r²SCAN single point, 6 runs (10 atoms): from 11 s (324 k-points, light settings) to 32 s (512 k-points, spin-polarised, light settings) on 4 vCPUs (AMD EPYC), summing to 2.2 min.", "r²SCAN single point, 13 runs (spin-polarised): from 10 s (10 atoms, 648 k-points, light settings) to 85 s (40 atoms, 128 k-points, light settings) on 16 vCPUs, summing to 7.1 min.", "r²SCAN relaxation, 4 runs: from 10 s (10 atoms, 288 k-points, 5 steps) to 57 s (20 atoms, 128 k-points, spin-polarised, 7 steps) on 16 vCPUs (AMD EPYC), summing to 1.9 min.", "r²SCAN single point, 2 runs (10 atoms, spin-polarised, light settings): 61 s (324 k-points) and 80 s (288 k-points) on 4 vCPUs (AMD EPYC).", "r²SCAN single point, 3 runs (spin-polarised, light settings): from 31 s (20 atoms, 196 k-points) to 2.0 min (40 atoms, 128 k-points) on 16 vCPUs (AMD EPYC), summing to 3.1 min.", "r²SCAN single point with band energies (20 atoms, 338 k-points, bands at 120 k-points, spin-polarised): 67 s on 16 vCPUs (AMD EPYC).", "Together these used 3.8 vCPU-hours."]}}